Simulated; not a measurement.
{"formula": "Ca2AlF8", "space_group": "C2/m", "property": "lattice thermal conductivity", "of": {"temperature_K": 600}, "method": {"name": "the phonons' Boltzmann equation by relaxation times, with three-phonon and isotope scattering but none by spins, and wave-like tunnelling between branches, on forces from r²SCAN", "program": "The DFT code and phono3py 4.13, with our own scripts for the force constants", "known_error": "In our tests near 300 K, some in PBEsol, crystals that were too anharmonic for this method or had imaginary modes came out at 0.3 to 4 times the measured value."}, "notes": ["The crystal is taken as perfectly ordered, and any mixing of its elements on one kind of site, as in a solid solution, would usually lower the conductivity, and greatly if their masses differ widely.", "The forces are those of the ferromagnetic state that was calculated, at 0 K. Heat that the spins carry is left out, and so is their scattering of phonons. That scattering would lower the lattice's part, above all where the spins are disordered. In our test at 300 K, MnF₂, MnO and MnTe, and NiO and Fe₂O₃ with a U, came out at 0.7 to 1.4 times their measured conductivities, but Cr₂O₃ at 3.4 times.", "An element's sites are numbered in the order in which the structure lists them.", "Wavevectors q are in the reciprocal axes of the conventional cell.", "The remaining notes are on the crystal's structure and ground state.", "Where the moments lie on non-metals, the gap in r²SCAN can be far narrower than a hybrid functional's.", "r²SCAN can choose the wrong magnetic order, or give one to a crystal that really has none."], "caution": "Some of these results are doubtful; see the notes after them.", "values": {"conductivity_W_per_m_K": null}, "structure": {"cell": {"a": 9.584, "b": 7.031, "c": 4.5, "beta": 114.14}, "sites": [["Ca", "4i", 0.3396, 0, 0.6265], ["Al", "2a", 0, 0, 0], ["F", "4i", 0.0946, 0, 0.7158], ["F", "4i", 0.4028, 0, 0.1799], ["F", "8j", 0.133, 0.1766, 0.2366]], "relaxed_in": "r²SCAN", "starting_structure": "a calculated one from the Alexandria database"}, "ground_state": {"method": "r²SCAN", "program": "dft", "energy_above_hull_meV_per_atom": 61, "magnetic_order": "ferromagnetic", "kind_of_order_is_decided_in_this_method": false}, "notes_on_the_results": {"notes": ["Those differ slightly, which adds to the error of any difference between the runs, and can by itself fail a check.", "The conductivity isn't settled, since the fitted force constants give imaginary phonons, among them one of 14i cm⁻¹ at q = (0, 0, 1/2) (in the Brillouin zone of C2/m), with 99% of its kinetic energy on F (55% on F1 and 36% on F3), so the crystal may be unstable at 0 K in this method, though the error from the fit or the k-points can be as large in a soft mode.", "With the imaginary modes simply left out, phono3py gives 2.0 W/(m K) at 600 K, as a mean over directions, with principal values from 1.5 to 2.9. That is by relaxation times and tunnelling, and without four-phonon scattering. It may be far off, and counts as no value. In our test in DFT, five real crystals with modes of up to 110i cm⁻¹ came out at 0.3 to 1.9 times their measured conductivities.", "In its harmonic spectrum, by frozen waves, a mode at Γ or on the zone's boundary is too soft, beside the calculation's noise, to be sure of its frequency or that it's real.", "The remaining notes are on the crystal's structure and ground state.", "The magnetic order is undecided, since the lowest states are too close to rank with confidence."]}, "run_times": {"this_property": ["Drawing of randomly displaced supercells: 3 s on 4 vCPUs (AMD EPYC).", "r²SCAN single point, 131 runs (spin-polarised): from 5 s (33 atoms, 12 k-points) to 85 s (55 atoms, 32 k-points) on 16 vCPUs, summing to 42 min.", "r²SCAN single point (55 atoms, 2×2×2 k-mesh, spin-polarised): 71 s on 16 vCPUs (Intel Xeon).", "PBEsol single point (11 atoms, 75 k-points, spin-polarised): 10 s on 4 vCPUs (Intel Xeon).", "PBEsol single point (11 atoms, 704 k-points, spin-polarised): 8 s on 16 vCPUs (AMD EPYC).", "PBEsol relaxation, 3 runs (11 atoms, spin-polarised): from 6 s (288 k-points, 3 steps) to 18 s (147 k-points, 10 steps) on 16 vCPUs, summing to 32 s.", "PBEsol single point with band energies, 2 runs (11 atoms, 704 k-points, spin-polarised): 8 s (bands at 21 k-points) and 26 s (bands at 462 k-points) on 16 vCPUs.", "phono3py, harmonic phonons, after a fit of force constants to given forces (11 atoms, 770 q-points): 55 s on 16 vCPUs (AMD EPYC).", "phono3py, phonon Boltzmann transport by relaxation times with three-phonon scattering, after a fit of force constants to given forces (11 atoms, 770 q-points): 3.4 min on 16 vCPUs (AMD EPYC).", "Together these used 13 vCPU-hours."]}}